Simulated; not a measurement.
{"formula": "ScMgZr2", "space_group": "P4mm", "property": "orbital make-up of the electronic states", "method": {"name": "r²SCAN, with Löwdin's projections of the states", "program": "our DFT code", "known_error": "In our tests on 61 crystals, our DFT code and VASP agreed within 0.05 eV on a centre and 1 point on a share nine times in ten, but another choice of orbitals often changes a share by 10 to 60% of itself, and typically moves a centre by 0.1 eV, or by 0.3 for an early metal's d and 0.7 for a metal's p."}, "notes": ["Our DFT code projects the states on free atoms' orbitals, made orthogonal by Löwdin's method, and our own script averages over energy, so counts and shares are approximate.", "A shell's centre is the mean energy of the middle 80% of its filled states, over all its element's atoms, and its marks are the means around their 10% and 90% points. Its count includes its share of the bonds, so a formally empty shell has one too.", "Energies are from the Fermi level, and states are counted down to −17 eV. A shell may have gaps between its marks, so its centre is a mean and needn't be a level. Weight in a distant band can pull a mark far out, and the centre too.", "Densities of states are of both spins, and are converged to about 5%, except beside narrow peaks and in dips. Those at the Fermi level are averaged over about 0.1 eV, so beside a steep edge they take in its tail.", "The rest of the states lies in shells that aren't named, such as most elements' outer s, or in no orbital, as between the atoms. Most metals' empty p shells aren't projected on, so their neighbours' counts and shares take in part of that weight.", "The d shell of Sc is wide enough to take in part of the neighbours' states, so its weight in the filled states and at the Fermi level can be too high."], "structure": {"cell": {"a": 3.219, "c": 9.009}, "sites": [["Sc", "1a", 0, 0, 0], ["Mg", "1b", 0.5, 0.5, 0.2545], ["Zr", "1a", 0, 0, 0.5068], ["Zr", "1b", 0.5, 0.5, 0.7543]], "relaxed_in": "r²SCAN", "starting_structure": "a calculated one from the Alexandria database"}, "values": {"filled_shells": {"Sc 3d": {"electrons_per_atom": 1.9, "centre_eV": -0.87, "lower_mark_eV": -2.3, "upper_mark_eV": -0.1}, "Zr 4d": {"electrons_per_atom": 3.2, "centre_eV": -1.28, "lower_mark_eV": -2.5, "upper_mark_eV": -0.2}}, "states_at_the_fermi_level_per_eV_per_atom": 1.11, "mean_states_per_eV_per_atom_in_ranges_from_the_fermi_level": {"−1.5 to 0 eV": 1.1, "−0.3 to 0 eV": 1.5, "0 to 0.3 eV": 0.77, "0 to 1.5 eV": 1.1}, "shares_at_the_fermi_level_percent": {"Zr 4d": 55, "Sc 3d": 26, "the rest": 19}, "states_at_the_fermi_level_per_eV_per_atom_of_its_element": {"Sc 3d": 1.15, "Zr 4d": 1.21}}, "ground_state": {"method": "r²SCAN", "program": "our DFT code", "energy_above_hull_meV_per_atom": 45, "magnetic_order": "none"}, "notes_on_the_results": {"notes": ["Within 1.5 eV of the Fermi level the density of states, per eV and atom and averaged over about 0.1 eV, is highest (1.72) at the upper end of that range. Within 1.5 eV of the Fermi level it is lowest (0.68) at +0.15 eV."]}, "run_times": {"this_property": ["Our DFT code, r²SCAN single point with density of states (4 atoms, 484 k-points, 3,200-point k-mesh for the density of states): 34 s on 4 vCPUs (AMD EPYC)."]}}